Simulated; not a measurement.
{"formula": "AuSbTe2", "space_group": "R-3m", "property": "Mössbauer parameters", "of": {"nucleus": "121Sb"}, "method": {"name": "r²SCAN+rVV10", "program": "dft", "known_error": "In our tests its isomer shifts missed 16 measured ones by 0.5 mm/s on average, and its quadrupole couplings missed 83 measured ones of various elements, three of them Sb's, by 10% in the median."}, "notes": ["The parameters are for atoms at rest. Velocities are for the γ ray of 37.13 keV. The coupling is eQVzz, for the ground level's tabulated quadrupole moment Q of −543 mb (Stone, IAEA, INDC(NDS)-0833, 2021).", "The isomer shift is against InSb, from the density at the nucleus by a straight line that is fitted to the measured shifts of 16 sites. In our tests that line put InSb itself at +0.47 mm/s, and not at zero. How well it ranks similar crystals hasn't been tested.", "Spin–orbit coupling is left out, which can move the gradients at and beside Au, Sb and Te. In our tests it moved some heavy elements' by next to nothing, and Bi's in Bi₂Se₃ by over half."], "caution": "Some of these results are doubtful; see the notes after them.", "structure": {"cell": {"a": 4.253, "c": 20.573}, "sites": [["Au", "3a", 0, 0, 0], ["Sb", "3b", 0, 0, 0.5], ["Te", "6c", 0, 0, 0.2569]], "relaxed_in": "r²SCAN+rVV10", "starting_structure": "a calculated one from the Alexandria database"}, "values": {"sites": {"Sb": {"isomer_shift_mm_per_s": -4.42, "quadrupole_coupling_mm_per_s": 0.75, "Vzz_1e21_V_per_m2": -1.71, "asymmetry": 0, "Vzz_axis": "along c"}}}, "ground_state": {"method": "r²SCAN+rVV10", "program": "dft", "energy_above_hull_meV_per_atom": 64, "magnetic_order": "none"}, "notes_on_the_results": {"notes": ["At Sb, a coarser mesh of k-points changes the quadrupole coupling by 0.06 mm/s.", "By Löwdin's projections, Sb's valence shell holds 1.88 s and 2.94 p electrons, of which the p orbital along the axis of Vzz holds 0.98 electrons, and the two across it 0.98 each on average. These counts move charge from anions to cations, so they compare only between sites with like neighbours, and to about 0.03 electron. In our tests an imbalance of under 0.2 electron followed the gradient poorly. In a few test crystals an s electron was worth about −19 mm/s of shift, and a p electron +1."]}, "run_times": {"this_property": ["r²SCAN+rVV10 single point with electric field gradients, 2 runs (4 atoms): 9 s (4,000 k-points) and 18 s (10,584 k-points) on 16 vCPUs (AMD EPYC).", "r²SCAN+rVV10 single point (4 atoms, 2,048 k-points): 24 s on 4 vCPUs (AMD EPYC).", "Together these used 8.8 vCPU-minutes."]}}